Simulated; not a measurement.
{"formula": "BaCaAg2In2", "space_group": "P-3m1", "property": "plasma frequency and Fermi velocity", "method": {"name": "r²SCAN", "program": "The DFT code and BoltzTraP2 26.3.1", "known_error": "In our tests on 28 metals, its plasma frequencies missed the measured ones by 13% in the median and were mostly too high, most of all in the magnets Fe and FeSn, at 1.7 and 2.6 times the measured."}, "notes": ["BoltzTraP2 interpolated the bands from 991 irreducible k-points. The sums over the Fermi surface are at 300 K, without spin–orbit coupling. The plasma frequency is Drude's, unscreened. All electrons are taken to have one mean free path λ, which isn't calculated. Correlations that make electrons heavier are left out."], "structure": {"cell": {"a": 4.939, "c": 8.115}, "sites": [["Ba", "1a", 0, 0, 0], ["Ca", "1b", 0, 0, 0.5], ["Ag", "2d", "1/3", "2/3", 0.3136], ["In", "2d", "1/3", "2/3", 0.6975]], "relaxed_in": "r²SCAN", "starting_structure": "a calculated one from the Alexandria database"}, "values": {"plasma_frequency_eV": 3.5, "rms_fermi_velocity_1e5_m_per_s": 3.92, "resistivity_times_mean_free_path_1e-16_ohm_m2": 18.1, "lowest_plasma_frequency_eV": 1.91, "highest_plasma_frequency_eV": 4.07, "resistivity_times_mean_free_path_along_best_axis_1e-16_ohm_m2": 14.2, "resistivity_times_mean_free_path_along_worst_axis_1e-16_ohm_m2": 39.1}, "ground_state": {"method": "r²SCAN", "program": "dft", "energy_above_hull_meV_per_atom": 38, "magnetic_order": "none"}, "notes_on_the_results": {"notes": ["The plasma frequency is 4.07 eV in the ab plane and 1.91 along c, with a root mean square of 3.50. On their own k-mesh, these sums have 0.87 states per eV and atom at the Fermi level.", "The resistivity times λ is 14.2 × 10⁻¹⁶ Ω m² in the ab plane and 39.1 along c, with a harmonic mean of 18.1."]}, "run_times": {"this_property": ["r²SCAN single point with band energies, 2 runs (6 atoms, 320 k-points): 17 s (bands at 54 k-points) and 18 s (bands at 147 k-points) on 4 vCPUs (AMD EPYC).", "r²SCAN single point with band energies, 5 runs (6 atoms, 320 k-points): from 10 s (bands at 348 k-points) to 19 s (bands at 991 k-points) on 16 vCPUs (AMD EPYC), summing to 62 s.", "BoltzTraP2, band interpolation and Boltzmann transport, 4 runs (6 atoms, 5 bands): from 6 s (147 irreducible k-points) to 11 s (991 irreducible k-points) on 4 vCPUs, summing to 31 s.", "Together these used 21 vCPU-minutes."]}}